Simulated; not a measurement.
{"formula": "BaGaAlTe4", "space_group": "P4/nbm", "property": "point defect", "of": {"defect": "Mg on Al's site"}, "method": {"name": "r²SCAN+rVV10 supercell at one k-point, searched from several starting structures in PBEsol, corrected for its size, and set against HSE06's band edges", "program": "VASP 6.6.1, with our DFT code for the band edges and the permittivity, and pydefect 0.10.1 for the correction", "known_error": "Twenty-four acceptors' levels were 0.26 eV from measured ones on average, and mostly too deep; formation energies were 0.5 eV off for Schottky and Frenkel pairs, nearly all in halides, and a like calculation of neutral oxygen vacancies was 0.8 eV off."}, "notes": ["Charges from +1 to −1 were calculated, in a supercell of 56 atoms whose images lie 13.4 Å apart. There, at one mean-value k-point, away from Γ, VASP relaxed eight defect structures with PBEsol, and then, with r²SCAN+rVV10, the best at each charge that the defect held. A relaxation stops, often at its first step in the second functional, once it is predicted to gain under 4 meV more in the first or 8 meV in the second, and that gain is counted. One that runs out of steps may have up to 50 meV left. The size correction (after Kumagai and Oba) uses a static permittivity of 9.3 to 11.8 by axis.", "The remaining notes are on the crystal's structure and ground state.", "The gap in r²SCAN+rVV10 is typically 20 to 30% too narrow, by our tests.", "With spin–orbit coupling a gap in r²SCAN+rVV10 is usually too narrow, so it needn't be nearer the real one than the gap without."], "caution": "Some of these results are doubtful; see the notes after them.", "structure": {"origin_choice": 2, "cell": {"a": 8.511, "c": 6.724}, "sites": [["Ba", "2a", 0.25, 0.25, 0], ["Ga", "2c", 0.75, 0.25, 0], ["Al", "2d", 0.75, 0.25, 0.5], ["Te", "8m", 0.0812, 0.9188, 0.2525]], "relaxed_in": "r²SCAN+rVV10", "starting_structure": "a calculated one, made by putting other elements into a structure from the Materials Project or the Crystallography Open Database and relaxing it with the learned potential PET-OMat"}, "values": {"host_band_gap_eV": 1.67, "stable_charges": [0, -1], "transition_levels": [{"charges": "0/-1", "above_valence_band_eV": 0.1, "below_conduction_band_eV": 1.57, "kind": "probably a shallow acceptor"}], "formation_energy_with_fermi_level_at_valence_band_top_eV": {"0": 1.2, "-1": 1.29}, "formation_energy_with_fermi_level_in_mid_gap_eV": 0.46, "growth_for_these_energies": {"favours_the_defect": "most", "chemical_potentials_from_elements_at_0_K_eV": {"Mg": -1.97, "Al": -1.46}, "in_equilibrium_with": ["solid BaGa₂Te₄ (structure by analogy)", "solid MgTe from the Materials Project", "solid MgTe₂ from the Materials Project", "solid Ba₂MgTe₃ from Alexandria"]}, "unpaired_electrons": {"0": 1, "-1": 0}}, "ground_state": {"method": "r²SCAN+rVV10", "program": "our DFT code", "energy_above_hull_meV_per_atom": 0, "magnetic_order": "none"}, "notes_on_the_results": {"notes": ["Aligned by the mean electrostatic potential, HSE06's valence-band top lies 0.20 eV below r²SCAN+rVV10's, and its conduction-band bottom 0.17 eV above r²SCAN+rVV10's, whose gap is 1.29 eV with the supercell's settings. These values leave out spin–orbit coupling, which narrows the ground state's gap by 0.25 eV. Unless it is said below, a deep level stays put while those edges move, so its depth changes by that edge's shift.", "At a charge of 0 the hole has a wide orbital made of the band's own states, so that hole's energy is counted from the valence-band top, and moves with it from r²SCAN to HSE06.", "At a charge of −1, it has 4 Te at 2.76 Å and 2 Ga at 3.33 Å, where Al had 4 Te at 2.63 Å and 2 Ga at 3.36 Å. At a charge of 0, with one unpaired electron, it has 4 Te at 2.76 Å and 2 Ga at 3.34 Å, where Al had 4 Te at 2.63 Å and 2 Ga at 3.36 Å.", "These further numbers aren't settled. At a charge of 0 the search for a trapped hole found one that is bound by 0.33 eV, but only 13% of it lies on its leading atom. The distortion that traps the hole costs 0.13 eV, so that its light would peak at 1.20 eV.", "With the Fermi level at the valence-band top, the formation energy is 1.39 eV at a charge of +1. By these runs that charge is never stable, and in a larger cell the defect may not keep it.", "With the Fermi level less than 0.37 eV below the conduction-band bottom its energy is below zero, so it would form until it had pushed the Fermi level back.", "The level (0/−1) is probably shallow, since nearly all of its depth is the correction for the cell's size. Only the nearest neighbours are listed, so longer bonds may be left out."]}, "run_times": {"this_property": ["Our DFT code, r²SCAN single point, 2 runs (14 atoms): 13 s (24 k-points) and 21 s (72 k-points) on 4 vCPUs (AMD EPYC).", "Our DFT code, r²SCAN single point with band energies (14 atoms, 24 k-points, bands at 34 k-points): 16 s on 16 vCPUs (AMD EPYC).", "Our DFT code, r²SCAN single point with band energies, 2 runs (14 atoms, 24 k-points): 19 s (bands at 11 k-points) and 19 s (bands at 8 k-points) on 4 vCPUs (AMD EPYC).", "Our DFT code, HSE06 single point with band energies (14 atoms, 36 k-points, bands at 1 k-point): 3.0 min on 16 vCPUs (AMD EPYC).", "Our DFT code, r²SCAN single point with band energies (14 atoms, 54 k-points, bands at 4 k-points): 16 s on 4 vCPUs (AMD EPYC).", "Our DFT code, r²SCAN DFPT Γ-point phonons, permittivity and Born charges with their ground state (14 atoms, 54 k-points, further k-points of its own for the field's response): 78 s on 16 vCPUs (AMD EPYC).", "pydefect, finite-size charge corrections, 11 runs: 2 to 4 s each on 4 vCPUs, summing to 27 s.", "Its runs, timed or not, include those on the perfect crystal, and any on an element, but not those behind its hull of competing phases."]}}